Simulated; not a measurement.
{"film": "amorphous In–Zn oxide (In:Zn = 1:3)", "defect": "an oxygen vacancy", "method": "Plane-wave PAW DFT in VASP 6.6.1, with the potentials In_d, Ga_d_GW, Zn, O and H, at 450 eV, in a periodic amorphous cell of about 72 metal atoms, made self-consistent at the one k-point (¼, ¼, ¼). Each run begins with a rough one in PBEsol, which in a charged cell gives a BRMIX warning, as it starts from neutral atoms. Every run is a single point at a structure that r²SCAN relaxed in our DFT code, in a cell that a learned potential had quenched. A defect's structure is a minimum from a search about one site. It needn't be the lowest there, nor its charge the stable one. The cell has one defect for about 100 O, and a uniform background cancels any charge. Its O are matched to the perfect film's by the least movement, which also names any vacant site, and a distance from the defect is from the nearest of that site and its H. r²SCAN and LAK are meta-GGAs, and HSE06 is a screened hybrid. A shift is a core electron's binding energy, as XPS sees it, less its element's mean in the perfect cell. An initial-state shift has no hole, and is that of the depth of r²SCAN's 1s level, for the metals too. A shift with the hole comes from the cost in total energy of taking an electron from one atom's O 1s, In 3d, Ga 2p or Zn 2p shell and out of the cell, while the valence electrons relax, without spin, and the atoms and the other core electrons are held. That cost less the 1s level's depth is set against its mean over eight O, or two atoms of that metal, drawn at random from the perfect cell, and the difference is added to the initial-state shift. A defect's cell is aligned with the perfect one on the levels of the half of the atoms that lie furthest from the defect. The atoms described are any hydroxyl's O, the nearest metal to any H on metal and, where electrons are trapped, the nearby metal or pair of metals whose spheres gain most s electrons in r²SCAN. Beside an H, those must also match the metals that hold the electrons in our DFT code. If that leaves no O or no metal, the most changed one is added, which is that within 4 Å whose 1s level the defect moves most, up or down. In, Ga and Zn count as bonded to O within 2.65, 2.35 and 2.5 Å, and to H within 2.45, 2.2 and 2.25, and H to O within 1.3.", "film's_making": "The film is modelled by 7 cubic, periodic and stoichiometric cells of 153 atoms, with no surface and no hydrogen of their own. A learned potential cooled each from a melt, at 30 K/ps from 1,900 to 700 K, at no pressure. Most compositions were cooled more slowly, but those like this one then tend to crystallise. 3 more of this film's cells were dropped for beginning to crystallise. r²SCAN relaxed the cells to zero pressure, though a cube keeps a shear stress of about 1 GPa, and aged them: it put a vacancy (neutral, and +2) or a proton at each O, or a hydride beside each metal atom, relaxed, undid that and relaxed again, and kept any form that was over 0.04 eV lower with no O–O or metal–metal bond. A wider search can still find lower ones. A sputtered or ALD film isn't made so, and its structure may differ.", "known_errors": "An initial-state shift can have the wrong sign beside a defect: in our first 450 or so defects, r²SCAN's hole added 0.4 to 1.0 eV at a hydroxyl, and took 0.3 to 1.0 eV from a metal with trapped electrons, 0.2 ± 0.1 from a hydride's metal and 0.1 ± 0.2 from an O beside a vacancy. Beside a charged defect that was alone, with no free carriers, the shifts would be roughly 0.2 eV higher for each positive charge and lower for each negative one, which can be 100% of them, and that isn't added. The few drawn atoms leave the zero of the shifts with a hole unsure by about 0.04 eV, or 8% of a shift of 0.5 eV. In five defects' cells, a cutoff of 600 eV or four k-points moved r²SCAN's shifts by at most 0.01 eV, or 2% of their mean size. Between gases, such shifts were within about 5% of those of PySCF with all electrons, though each metal had only two or three gases. No larger cell was tried, and no second code has repeated a film.", "lab_check": "Against hydroxyls' measured O 1s shifts in eight crystalline hydroxides and oxyhydroxides, r²SCAN's were 14% (0.16 eV) off on average, mostly too small, which passes our bar of 25%. LAK's and HSE06's were 12% off. In amorphous InGaZnO₄, ZnGa₂O₄ and ZnAl₂O₄, seven separations of O 1s from a metal's line, less the same in that metal's own oxide, were 92% (0.23 eV) off in r²SCAN, which misses that bar, though the sources themselves scatter by 0.1 to 0.3 eV. The shifts of metal–metal bonds in GaSe and InSe had the right sign and were 33% too small, but are too few for a test. No shift at a vacancy or a hydride was checked.", "series": "XPS shifts: oxygen vacancies in amorphous In–Zn oxide (In:Zn = 1:3)", "cell": {"name": "cell 2, site 113, from a later search", "atoms_with_no_defect": "In18 Zn54 O81", "side_Å": 12.27, "film's_density_g/cm³": 6.03}, "charge": "+2", "metals_about_the_vacant_site_in_the_perfect_film": "InZn4", "atoms_within_4_Å_of_the_defect_or_described_below,_by_their_numbers_in_this_cell,_xyz_in_Å": "the vacant site: 0.00 0.00 0.00; Zn 63: -0.41 -1.43 -1.27; Zn 29: -1.78 0.67 0.92; O 109: 1.60 -0.93 -1.18; O 96: -1.85 -1.16 0.26; Zn 47: 0.37 -0.97 2.06; In 2: 2.11 1.07 -0.22; O 100: -0.35 0.75 2.38; O 118: 2.12 -0.44 1.39; O 131: 0.68 2.32 -1.10; O 79: -2.06 1.66 -0.83; Zn 69: -0.55 1.58 -2.43; O 87: -0.73 -0.32 -2.88; Zn 55: 2.72 -1.88 0.20; O 83: -0.74 -3.33 -1.02; O 123: -0.28 -2.71 2.34; In 9: -1.11 3.47 -0.28; O 122: 2.54 2.49 1.34; In 0: -1.66 -3.42 0.89; In 12: 0.98 2.53 2.86", "about_this_form": ["The film doesn't go back once this defect is undone, so its changes include a lasting rearrangement."], "atoms": [{"line": "O 1s of atom 96", "is": "the most changed O within 4 Å", "neighbours_(and_how_many_O_each_metal_has)": "Zn at 1.95 Å (4 O), Zn at 2.12 Å (4 O), In at 2.19 Å (5 O), In at 2.35 Å (6 O)", "from_the_defect_Å": 2.2, "in_the_perfect_film": "Zn at 1.94 Å (5 O), In at 2.08 Å (5 O), In at 2.16 Å (6 O)", "moved_from_there_Å": 0.77, "initial-state_shift_in_r²SCAN_eV": 0.21, "of_which_the_change_from_the_perfect_film_eV": 0.95, "shift_with_the_hole_eV": {"r²SCAN": 0.07, "LAK": 0.1, "HSE06": 0.08}}, {"line": "Zn 2p of atom 29", "is": "the most changed metal within 4 Å", "neighbours": "O at 1.95, 1.99, 2.03 and 2.05 Å; nearest metal Zn at 2.94 Å", "from_the_defect_Å": 2.12, "in_the_perfect_film": "O at 1.94, 2.02, 2.05, 2.14 and 2.15 Å; nearest metal Zn at 2.70 Å", "moved_from_there_Å": 0.2, "initial-state_shift_in_r²SCAN_eV": 0.34, "of_which_the_change_from_the_perfect_film_eV": 0.63, "shift_with_the_hole_eV": {"r²SCAN": 0.36, "LAK": 0.4, "HSE06": 0.38}}], "other_atoms_within_4_Å": {"columns": "the atom (and its neighbours), its distance from the defect in Å, its initial-state shift in r²SCAN, and the change in that from the perfect film, in eV", "rows": ["Zn 63 (4 O) 1.95 0.26 -0.05", "O 109 (In2Zn2) 2.19 0.48 0.14", "Zn 47 (3 O, was 4 O) 2.30 0.65 0.56", "In 2 (5 O, was 6 O) 2.38 0.32 -0.02", "O 100 (In2Zn2) 2.52 0.22 0.41", "O 118 (InZn3, was InZn4) 2.57 0.13 0.04", "O 131 (In2Zn, was In2Zn2) 2.66 -0.04 -0.27", "O 79 (In2Zn2) 2.77 0.22 -0.24", "Zn 69 (4 O) 2.95 0.21 -0.12", "O 87 (Zn4) 2.99 0.24 -0.16", "Zn 55 (4 O) 3.31 -0.11 0.08", "O 83 (InZn3) 3.56 -0.36 -0.29", "O 123 (In2Zn2) 3.59 0.27 0.13", "In 9 (5 O) 3.65 0.01 -0.36", "O 122 (In3Zn) 3.80 0.20 0.02", "In 0 (6 O) 3.90 -0.06 0.16", "In 12 (6 O) 3.94 -0.07 0.00"]}, "initial-state_shifts_in_r²SCAN_of_the_cell's_80_O": {"mean_change_from_the_perfect_film_of_the_10_within_4_Å_eV": 0.07, "greatest_eV": {"here": 0.64, "at_the_same_sites_in_the_perfect_film": 0.61}, "number_over_+0.8_eV": {"here": 0, "at_the_same_sites_in_the_perfect_film": 0}}, "rough_addition_to_the_shifts_beside_the_defect_if_it_were_alone,_with_no_background_or_free_carriers,_as_a_point_charge_in_the_film's_calculated_static_permittivity_eV": 0.41, "mean_seconds_for_one_hole_on_16_vCPUs,_with_the_last_two_starting_from_r²SCAN's_orbitals": {"the start in PBEsol": 108, "r²SCAN": 204, "LAK": 300, "HSE06": 1357}, "run_times": ["r²SCAN ground state, with core levels and field gradients, in VASP, 2 runs (152 to 153 atoms): 319 to 330 s each on 16 vCPUs (Intel Xeon).", "single points with a core hole in r²SCAN, then LAK, then HSE06, in VASP, 2 runs (152 atoms): 1,923 to 2,017 s each on 16 vCPUs (AMD EPYC, Intel Xeon).", "LAK ground state, with core levels and field gradients, in VASP (152 atoms): 646 s on 16 vCPUs (AMD EPYC).", "HSE06 ground state, with core levels and field gradients, in VASP (152 atoms): 1,811 s on 16 vCPUs (Intel Xeon)."]}